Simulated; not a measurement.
{"formula": "TlPb2AcBr8", "space_group": "P2/m", "property": "relaxed structure and formation energy", "method": {"name": "r²SCAN+rVV10", "program": "dft", "known_error": "On compounds with a large volume per atom in our tests, it missed measured formation enthalpies by 0.06 eV per atom and volumes by 1.7% on average."}, "notes": ["The values with spin–orbit coupling rest on a further run, with no atom moved. All the others leave it out. In our tests on four compounds of Pb, formation energies lay 0.12 eV per atom below measured enthalpies on average without the coupling, and 0.03 below with it.", "The hull is built from a list of measured and predicted phases of these elements, in the same method. Most of those were relaxed by a learned potential and then loosely by DFT, which in a few left the potential's cell as it was.", "Without spin–orbit coupling, which lowers free atoms of Tl, Pb, Bi and Po, the cohesive energy is too high.", "A label such as Br1 counts that element's sites, in the structure's order.", "The formation energy is relative to hcp Tl, fcc Pb, fcc Ac and solid Br₂.", "Our list of phases has no other structure of this formula, so none was compared.", "Actinium has no stable isotope, so this crystal is radioactive.", "Without spin–orbit coupling, the gap in r²SCAN+rVV10 of a halide of Tl or Pb is typically about 10% too narrow.", "With spin–orbit coupling a gap in r²SCAN+rVV10 is usually too narrow, so it needn't be nearer the real one than the gap without."], "values": {"formation_energy_eV_per_atom": -1.392, "energy_above_hull_meV_per_atom": 107, "cohesive_energy_eV_per_atom": 3.41, "band_gap_eV": 2.99, "gap_is_direct": false, "least_direct_gap_eV": 3.34, "density_g_per_cm3": 5.37, "volume_Å3_per_atom": 38.29, "magnetic_order": "none", "formation_energy_with_spin_orbit_eV_per_atom": -1.328, "band_gap_with_spin_orbit_eV": 2.47, "least_direct_gap_with_spin_orbit_eV": 2.79, "dimensions_of_bonding": 3, "is_polar": false, "nearest_neighbours_Å": {"Pb–Br": 2.95, "Ac–Br": 3.02, "Tl–Br": 3.23}, "neighbours": {"Tl": "6 Br at 3.23 Å [TlBr₆ octahedron, angles 81 to 99°]", "Pb": "6 Br (2 at 2.95, 2 at 3.02 and 2 at 3.17 Å) [PbBr₆ octahedron, angles 82 to 98°]", "Ac": "6 Br (4 at 3.02 and 2 at 3.06 Å) [AcBr₆ octahedron, angles 86 to 94°]", "Br1": "2 Pb at 2.95 Å and 1 Tl at 3.23 Å", "Br2": "1 Ac at 3.06 Å and 2 Pb at 3.17 Å", "Br3": "1 Pb at 3.02 Å, 1 Ac at 3.02 Å and 1 Tl at 3.23 Å"}, "lowest_mixture_of_other_formulas": [{"formula": "TlPb2Br5", "space_group": "P2_1/c", "share_of_atoms": 0.667, "formation_energy_eV_per_atom": -1.051, "structure_is_from": "the Materials Project"}, {"formula": "AcBr3", "space_group": "P6_3/m", "share_of_atoms": 0.333, "formation_energy_eV_per_atom": -2.394, "structure_is_from": "the Materials Project"}], "energy_above_that_mixture_meV_per_atom": 107}, "structure": {"cell": {"a": 6.996, "b": 9.241, "c": 7.107, "beta": 90.56}, "sites": [["Tl", "1a", 0, 0, 0], ["Pb", "2l", 0.5, 0.2414, 0.5], ["Ac", "1b", 0, 0.5, 0], ["Br", "2m", 0.2565, 0, 0.6239], ["Br", "2n", 0.2429, 0.5, 0.6435], ["Br", "4o", 0.265, 0.2652, 0.1433]], "relaxed_in": "r²SCAN+rVV10", "before_relaxation": {"source": "a calculated one from the Alexandria database", "space_group": "P2/m", "cell": {"a": 7.048, "b": 9.408, "c": 7.425, "beta": 90.54}, "sites": [["Tl", "1a", 0, 0, 0], ["Pb", "2l", 0.5, 0.2422, 0.5], ["Ac", "1b", 0, 0.5, 0], ["Br", "2m", 0.2709, 0, 0.6375], ["Br", "2n", 0.2548, 0.5, 0.6649], ["Br", "4o", 0.2489, 0.2682, 0.1619]]}}, "notes_on_the_results": {"notes": ["DFT reaches this structure both by itself and after a learned potential has taken the relaxation's first steps. No distortion of lower symmetry was looked for, except any that an order of spins or orbitals brings, so the crystal may be unstable against one.", "Through its 6 Br, Tl shares edges with 2 Ac, and corners with 8 Pb. Through its 6 Br, Pb shares edges with 2 Pb, and corners with 4 Tl and 4 Ac. Through its 6 Br, Ac shares edges with 2 Tl, and corners with 8 Pb.", "No moments survive from a start with parallel spins.", "The band gap is indirect, from the zone-boundary point k = (0, 0.5, 0) to a point near k = (0.38, 0, 0.01). The least direct gap lies at a point near k = (0.26, 0, −0.05). Here k is in the reciprocal axes of the conventional cell."]}, "run_times": {"relaxation_and_ground_state": ["The learned potential PET-MAD, first guess at the structure, which DFT may not use (12 atoms): 18 s on 4 vCPUs (AMD EPYC).", "r²SCAN+rVV10 single point, 3 runs (12 atoms): from 82 s (16 k-points) to 2.1 min (24 k-points, spin-polarised) on 4 vCPUs (Intel Xeon), summing to 5.5 min.", "r²SCAN+rVV10 relaxation, 4 runs (12 atoms): from 39 s (96 k-points, 2 steps) to 3.5 min (24 k-points, 19 steps) on 16 vCPUs (Intel Xeon), summing to 6.3 min.", "r²SCAN+rVV10 single point with band energies, 3 runs (12 atoms, 24 k-points): from 18 s (bands at 44 k-points) to 28 s (bands at 65 k-points) on 16 vCPUs (Intel Xeon), summing to 64 s.", "r²SCAN+rVV10+SOC single point with band energies, 2 runs (12 atoms, 16 k-points): 46 s (bands at 16 k-points) and 19 min (with a search for the band edges over many further k-points) on 16 vCPUs.", "Together these used 7.7 vCPU-hours."]}}